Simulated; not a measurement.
{"formula": "Cu2ZnSi0.5Ge0.5Te4", "space_group": "I-42m", "property": "random alloy", "of": {"alloy": "Cu2ZnSi1-xGexTe4", "x": 0.5}, "method": {"name": "r²SCAN+rVV10 on a special quasirandom cell of 96 atoms, at 0 K and without the entropy of mixing; the gap is HSE06's without spin–orbit coupling, self-consistent on one k-point, plus what a dense mesh adds in the end members, and with degenerate band edges averaged", "program": "The DFT code, and icet 4.0 for the arrangement", "known_error": "In our tests on 80 compounds of Cu or Ag, HSE06 missed the measured gap by 0.35 eV on average, and was usually too narrow; in 15 alloys, mostly of tetrahedral semiconductors, its bowing was 0.2 eV off on average."}, "notes": ["The gap with spin–orbit coupling is HSE06's, less the 0.15 eV that the coupling takes from the end members' gaps in r²SCAN+rVV10, in proportion.", "In our tests two codes' mixing energies differed by up to 1.3 meV per atom, which here would be 0.04 eV in the interaction parameter.", "The cell has only 12 shared sites, so it is a rough stand-in for a random alloy.", "The distances are means over each shared site's 4 nearest atoms.", "Coordinates of k are in the reciprocal axes of the conventional cell."], "values": {"band_gap_eV": 0.65, "band_gap_with_spin_orbit_eV": 0.5, "gap_type": "indirect", "valence_top_at": "Γ", "conduction_bottom_at": "zone-boundary point k = (0.5, 0.5, 0)", "least_direct_gap_eV": 0.78, "bowing_at_this_x_eV": 0.24, "end_members_gaps_in_this_structure_eV": {"Cu2ZnSiTe4": 1.04, "Cu2ZnGeTe4": 0.39}, "mixing_energy_meV_per_atom": 0.3, "interaction_parameter_eV_per_shared_site": 0.01, "formation_energy_eV_per_atom": -0.205, "density_g_per_cm3": 5.91, "volume_Å3_per_atom": 26.47, "volume_above_vegards_law_percent": 0.0, "mean_nearest_neighbour_distances_Å": {"Si–Te": 2.56, "Ge–Te": 2.63}}, "structure": {"cell": {"a": 5.971, "c": 11.88}, "sites": [["Cu", "4d", 0, 0.5, 0.25], ["Zn", "2a", 0, 0, 0], [{"Si": 0.5, "Ge": 0.5}, "2b", 0, 0, 0.5], ["Te", "8i", 0.2455, 0.2455, 0.3689]], "relaxed_in": "r²SCAN+rVV10", "starting_structure": "one between the relaxed Cu2ZnSiTe4 and Cu2ZnGeTe4, both begun in the structure of Cu2ZnSiTe4, which is a calculated one from the Materials Project"}, "ground_state": {"method": "r²SCAN+rVV10", "program": "dft", "energy_above_hull_meV_per_atom": 14}, "notes_on_the_results": {"notes": ["Among measured and predicted phases the hull is of Cu3GeTe4 (I-42m), ZnTe (F-43m), Cu3SiTe4 (I-42m), Si2Te3 (P1) and Cu4Si (P2_13), and lies 14 meV per atom below the end members in this structure, from which the mixing energy is taken.", "The structure is the supercell's average, in Cu2ZnSiTe4's symmetry, and the atoms lie up to 0.06 Å from its sites. A learned potential took the relaxation's first steps, and DFT finished it.", "The formation energy is relative to fcc Cu, hcp Zn, diamond Ge, diamond Si and trigonal Te."]}, "run_times": {"this_property": ["r²SCAN+rVV10 single point, 4 runs (8 atoms): from 8 s (75 k-points, spin-polarised) to 12 s (256 k-points) on 4 vCPUs (AMD EPYC), summing to 40 s.", "r²SCAN+rVV10 relaxation (8 atoms, 5×5×5 k-mesh, 5 steps): 19 s on 4 vCPUs (Intel Xeon Platinum 8375C).", "r²SCAN+rVV10 single point with band energies, 2 runs (8 atoms, 147 k-points): 13 s (bands at 7 k-points) and 21 s (bands at 70 k-points) on 4 vCPUs.", "r²SCAN+rVV10+SOC single point with band energies (8 atoms, 75 k-points, bands at 8 k-points): 35 s on 4 vCPUs (AMD EPYC).", "r²SCAN+rVV10+SOC single point with band energies (8 atoms, 75 k-points, with a search for the band edges over many further k-points): 22 s on 16 vCPUs (Intel Xeon).", "The learned potential PET-MAD, first guess at the structure, which DFT may not use (8 atoms): 11 s on 4 vCPUs (AMD EPYC).", "r²SCAN+rVV10 single point, 7 runs (8 atoms): from 10 s (147 k-points, light settings) to 21 s (432 k-points) on 4 vCPUs (AMD EPYC), summing to 1.7 min.", "r²SCAN+rVV10 relaxation, 2 runs: 10 s (8 atoms, 200 k-points, 5 steps) and 2.5 min (96 atoms, 2×2×2 k-mesh, 4 steps) on 16 vCPUs (AMD EPYC).", "r²SCAN+rVV10 single point with band energies, 3 runs: from 12 s (8 atoms, 200 k-points, bands at 112 k-points) to 43 s (96 atoms, 1 k-point, bands at 3 k-points) on 16 vCPUs (AMD EPYC), summing to 77 s.", "r²SCAN+rVV10 single point with band energies, 3 runs (8 atoms): from 8 s (12 k-points, bands at 3 k-points) to 16 s (200 k-points, bands at 14 k-points) on 4 vCPUs (AMD EPYC), summing to 34 s.", "The learned potential PET-MAD, relaxations of the shaken end members, with the choice of their supercell (96 atoms): 45 s on 4 vCPUs (AMD EPYC).", "HSE06 single point with band energies, 4 runs (8 atoms, bands at 3 k-points): from 20 s (12 k-points) to 24 s (75 k-points) on 16 vCPUs (AMD EPYC), summing to 88 s.", "icet and the learned potential PET-MAD, search for a special quasirandom structure, and its relaxation to start DFT from (96 atoms): 36 s on 4 vCPUs (AMD EPYC).", "r²SCAN+rVV10+SOC single point with band energies, 2 runs (8 atoms, 12 k-points, bands at 3 k-points): 22 s each on 4 vCPUs (AMD EPYC).", "HSE06 single point with unfolded bands (96 atoms, 1 k-point, bands at 2 k-points): 53 min on 32 vCPUs (AMD EPYC).", "Together these used 30 vCPU-hours.", "Of these, the runs added for a random alloy's supercell (methods run: r²SCAN+rVV10, a learned potential, HSE06, r²SCAN+rVV10+SOC) used 30 vCPU-hours.", "A calculation may also rest on runs that weren't added for it.", "Its runs, timed or not, include those on its pure end members."]}}